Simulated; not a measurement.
{"formula": "NbRhPd2", "space_group": "P4/mmm", "property": "Bader charges", "method": {"name": "r²SCAN, with Bader's analysis of the density", "program": "our DFT code", "known_error": "In our tests on over 100 crystals, our DFT code's and VASP's mean charges of an element differed by 0.01 e in the median, and by about 0.3 e at most, in perchlorates, where our DFT code's match a calculation with all the electrons."}, "notes": ["A Bader charge is not an oxidation state: in a salt it's usually smaller, and in an alloy it also counts how the atoms share the space.", "Our own script averages the atoms' charges, and gives any maximum of the density on a bond between two like atoms of a non-metal or metalloid to those atoms.", "Electrons between the atoms, as in an electride, count as an atom's unless the density has a maximum there."], "structure": {"cell": {"a": 3.843, "c": 4.061}, "sites": [["Nb", "1a", 0, 0, 0], ["Rh", "1c", 0.5, 0.5, 0], ["Pd", "2e", 0, 0.5, 0.5]], "relaxed_in": "r²SCAN", "starting_structure": "a calculated one from the Alexandria database"}, "values": {"mean_charges_e": {"Nb": 1.49, "Rh": -0.53, "Pd": -0.48}, "mean_basin_volumes_Å3": {"Nb": 12.6, "Rh": 16.1, "Pd": 15.6}}, "ground_state": {"method": "r²SCAN", "program": "our DFT code", "energy_above_hull_meV_per_atom": 44, "magnetic_order": "none"}, "run_times": {"this_property": ["Our DFT code, r²SCAN single point with Bader charges (4 atoms, 3,528 k-points): 19 s on 4 vCPUs (AMD EPYC)."]}}